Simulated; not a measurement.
{"formula": "SnSO4", "space_group": "Pnma", "property": "effective masses", "method": {"name": "r²SCAN+rVV10 without spin–orbit coupling or phonons, as the bare bands' conductivity masses, averaged over each edge's carriers at 300 K", "program": "The DFT code and BoltzTraP2 26.3.1", "known_error": "In our tests against HSE06 with spin–orbit coupling, r²SCAN's mean masses were 8% off for the electrons of 12 semiconductors and 13% off for the holes of nine, which were mostly too light."}, "notes": ["The layers lie in the bc plane.", "A carrier's mass is the harmonic mean over directions.", "The distance to the next band is the least at one k-point, among the states within 0.1 eV of the edge.", "Spin–orbit coupling on its heavy atoms can change the masses markedly.", "Coordinates of k are in the reciprocal axes of the conventional cell.", "The remaining notes are on the crystal's structure and ground state.", "The gap in r²SCAN+rVV10 is typically 20 to 30% too narrow, by our tests."], "structure": {"cell": {"a": 8.75, "b": 5.339, "c": 7.093}, "sites": [["Sn", "4c", 0.2153, 0.25, 0.2167], ["S", "4c", 0.0775, 0.25, 0.6767], ["O", "4c", 0.2014, 0.25, 0.5317], ["O", "4c", 0.4244, 0.25, 0.9037], ["O", "8d", 0.1002, 0.0229, 0.7964]], "relaxed_in": "r²SCAN+rVV10", "starting_structure": "a measured one from the Crystallography Open Database"}, "values": {"electron_mass_mₑ": 0.88, "electron_masses_by_direction_mₑ": {"along a": 0.66, "along b": 1.1, "along c": 1.1}, "electron_mass_within_layers_mₑ": 1.1, "electron_density_of_states_mass_mₑ": 1.5, "effective_density_of_conduction_states_at_300_K_per_cm3": 4.7e+19, "conduction_bottom_at": "zone-boundary point k = (0, 0.5, 0.5)", "distance_to_the_next_conduction_band_eV": 0.0, "hole_mass_mₑ": 1.7, "hole_masses_by_direction_mₑ": {"along a": 0.96, "along c": 1.9, "along b": 4.0}, "hole_mass_within_layers_mₑ": 2.6, "hole_density_of_states_mass_mₑ": 3.1, "effective_density_of_valence_states_at_300_K_per_cm3": 1.4e+20, "valence_top_at": "near k = (0, 0.31, 0)", "distance_to_the_next_valence_band_eV": 0.0}, "ground_state": {"method": "r²SCAN+rVV10", "program": "dft", "energy_above_hull_meV_per_atom": 54, "magnetic_order": "none"}, "notes_on_the_results": {"notes": ["Two bands meet at the conduction bottom."]}, "run_times": {"this_property": ["r²SCAN+rVV10 single point with band energies, 6 runs (24 atoms, 36 k-points): from 7 s (bands at 39 k-points) to 27 s (bands at 320 k-points) on 16 vCPUs (AMD EPYC), summing to 99 s.", "r²SCAN+rVV10 single point with band energies (24 atoms, 36 k-points, bands at 2 k-points): 13 s on 4 vCPUs (AMD EPYC).", "BoltzTraP2, band interpolation and Boltzmann transport (24 atoms, 6 bands, 550 irreducible k-points): 14 s on 4 vCPUs (AMD EPYC).", "Together these used 28 vCPU-minutes."]}}